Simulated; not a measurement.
{"step": "Mo((CH3)3CN)2(N(CH3)2)2* → Mo((CH3)3CN)2(N(CH3)2)* + N(CH3)2*", "covered_by": "Al*, 25 in the cell, or 14.3 a nm²", "face": "Mo(110)", "about": "Part of a network of reactions for the thermal atomic layer deposition of Mo on itself. The slab was cut from the crystal at rev-vdW-DF2's lattice (a = 3.149 Å), and is 6.7 Å thick, with its lowest 50% of atoms held. In rev-vdW-DF2's tests of this slab with Cl, CO and an adatom, a finer k-mesh than the energies' moved an energy of adsorption by up to 0.03 eV (1.5%), a wider cell (where the site was the same) by 0.02 eV (0.8%), and more held layers by 0.02 eV (0.9%), where the percentages are of those energies' mean size. ", "method": "Plane-wave PAW DFT in our DFT code. rev-vdW-DF2 made the structures and vibrations, from starts that learned potentials proposed, and r²SCAN+rVV10, optB88-vdW and RPBE are single points on those structures. optB88-vdW is close kin to rev-vdW-DF2, so their agreement shows little. RPBE has no dispersion, so it binds large fragments too weakly, to the slab and to each other. A star marks what is adsorbed. Energies are electronic, with no zero-point energy unless they say so. PET-MAD ran with D3 dispersion. The slab is Mo100, with its lowest 50 atoms held, in a cell of 1.75 nm² by 30 Å, with a dipole correction. Its k-mesh is 2×2 shifted for structures and 3×3 for energies, which are extrapolated from a Gaussian smearing of 0.2 eV. Each energy had a search for lower electronic states. rev-vdW-DF2's also tested for a magnet, and the other methods have spin only where it found one. In a bond or a structure the slab's atoms are marked (s) and the layer's (l), and z is from the slab's highest atom under the layer alone. Atoms count as bonded within 1.22 times the sum of their covalent radii plus 0.1 Å, and hollows of different stacking aren't told apart. Wavenumbers are with the slab held still, so by the reduced mass the stretch of a bond to one of its atoms is too low, by up to about half where that atom is much the lighter. The layer is held still too, so the stretch of a heavy atom's bond to one of its light atoms can be several times too low. The layer serves as the surface. Its atoms stay near their places in the lowest arrangement found in which all touch the slab, and none of the slab's moves by over about 1.8 Å. Each energy is taken against that layer alone. Whatever the equation names is added to the whole layer. Whether such a layer would form, or last at a process's temperature, isn't tested here. Each reactant and product is at its lowest found, in a cell of its own with the whole layer.", "the_layer_alone_in_rev-vdW-DF2": {"copies_by_their_bonds": {"Al to 3 Mo": 25}, "contacts_of_bonding_length_between_copies": {"Al–Al": 75}}, "search": "The learned potential PET-MAD began 18 scans and 40 guesses with the bonds half made, and refined the lowest. DFT tried 3 of its lowest paths, and a lower one may exist. Moves between sites are taken to be faster than the step.", "known_errors": ["Against 15 barriers of small molecules on Ru, Rh, Ir and NiAl, derived from measurements (three are those of functionals that match molecular beams, one of them RPBE), the mean absolute error was 0.41 eV (46% of the mean size) in rev-vdW-DF2, 0.50 (55%) in r²SCAN+rVV10, 0.35 (39%) in optB88-vdW and 0.16 (18%) in RPBE. On average rev-vdW-DF2 put the 7 from the gas 0.56 eV (77%) too low, the 5 splittings on the surface 0.29 eV (31%) too low and the 3 recombinations 0.28 eV (22%) too high. In rev-vdW-DF2, 29 differences between them of over 0.2 eV (0.87 on average) were 58% off, and 86% had the right sign. So rev-vdW-DF2 missed our pass mark (0.2 eV and 25%, with differences under 50% off and 85% right in sign). RPBE met it. Trends between faces are barely tested. No measured case had a halogen, a precursor or a large ligand, or was on Mo or a silicide.", "In all 26 whole reactions that were checked against tabulated enthalpies (of metal halides, carbonyls and RuO₄), all four methods put the way from the gaseous precursor to the film too far uphill, by a mean 1.6 to 1.9 eV a molecule (47% to 57% of the mean size). Their spread doesn't show this error, and how it's shared among the steps is unknown.", "That check is of clean faces. Among spectators only two values were checked, water's binding among O on Ru and CO's barrier to burning among O on Rh (with 0.44 of a layer, against the measured 0.5), and the mean absolute error was 0.18 eV (20% of the mean size) in rev-vdW-DF2, 0.33 (37%) in r²SCAN+rVV10, 0.18 (21%) in optB88-vdW and 0.27 (30%) in RPBE. These are too few for a pass.", "A lower arrangement may exist. A fragment that is no step's reactant has seldom had such a start.", "Of 161 random states and tops on covered faces, a search twice as long from another seed found one lower by over 0.1 eV for 29 (18%), by 1.12 eV at most, and only a higher one for 25. It found one for 1 of the 2 that had none.", "In 14 random cases with no spin in the narrower cells, VASP's r²SCAN+rVV10 gave the saddles' heights over their two ends within 0.008 eV of this program's on average (1.0% of their mean size), and 0.04 eV at worst."], "outcome": "The top is a saddle that was converged on DFT's forces, with a negative curvature along its mode. DFT relaxations from its two sides gave the structures before and after it. Those could stop at 0.05 eV/Å, so either may be a shelf and no true minimum.", "top_above_the_reactants_eV": {"covered": {"rev-vdW-DF2": 0.21, "r²SCAN+rVV10": 0.18, "optB88-vdW": 0.21, "RPBE": 0.13, "range": "0.08 eV, 44% of their mean size (0.03 eV without RPBE)"}, "clean": {"rev-vdW-DF2": 0.71, "r²SCAN+rVV10": 0.74, "optB88-vdW": 0.68, "RPBE": 0.64}}, "top_above_the_free_molecule_eV": {"covered": {"rev-vdW-DF2": -1.86, "r²SCAN+rVV10": -2.37, "optB88-vdW": -2.0, "RPBE": 1.21, "range": "3.58 eV, 192% of their mean size (0.51 eV without RPBE)", "signs": "differ, but only by RPBE's"}, "clean": {"rev-vdW-DF2": -3.97, "r²SCAN+rVV10": -4.54, "optB88-vdW": -4.01, "RPBE": 0.21}}, "rise_of_the_top_from_the_clean_face_eV": {"rev-vdW-DF2": 2.1, "r²SCAN+rVV10": 2.17, "optB88-vdW": 2.01, "RPBE": 1.0, "range": "1.17 eV, 64% of their mean size (0.16 eV without RPBE)", "signs": "agree"}, "rates": {"about": "By transition-state theory, at kT/h over the highest in free energy of the top and the two sides, with no tunnelling, diffusion or count of equivalent paths. Where two fragments meet, a constant is per site, and is to be multiplied by both coverages. The adsorbate's atoms vibrate harmonically on a rigid slab, with imaginary modes and those under 50 cm⁻¹ raised to that, which understates the entropy of what is loosely bound. They leave out the layer's own vibrations and the entropy of its arrangements. The products apart have no energy here, so no rise to them is counted.", "°C": [200, 300, 400], "forward": {"rev-vdW-DF2_zero_point_change_to_the_top_eV": -0.03, "rev-vdW-DF2_prefactor_over_the_top_at_300_°C_per_s": "4.5e+12", "log10_rate_constant_per_s": {"rev-vdW-DF2": [10.7, 11.1, 11.3], "r²SCAN+rVV10": [11.0, 11.3, 11.5], "optB88-vdW": [10.7, 11.1, 11.3], "RPBE": [11.6, 11.8, 11.9], "range": [0.9, 0.7, 0.6], "range_without_RPBE": [0.3, 0.2, 0.2]}}, "from_the_gas": {"about": "Of an ideal gas that is trapped at every collision, and then either leaves or takes this step, on 15 sites a nm².", "collisions_per_site_and_s_at_10_Pa": [4500.0, 4100.0, 3700.0], "log10_chance_per_collision": {"rev-vdW-DF2": [0.0, 0.0, 0.0], "r²SCAN+rVV10": [0.0, 0.0, 0.0], "optB88-vdW": [0.0, 0.0, 0.0], "RPBE": [-24.8, -22.4, -20.6], "range": [24.8, 22.4, 20.6], "range_without_RPBE": [0.0, 0.0, 0.0]}}}, "in_rev-vdW-DF2": {"apart": {"Mo((CH3)3CN)2(N(CH3)2)2*": "Mo to 4 Al; N to 1 Al (×3)"}, "along_the_path": {"before": {"eV_against_the_top_on_the_structures_mesh": -0.22, "parting_Mo1–N43_Å": 2.32, "bonded": "Mo to 4 Al; N to 1 Al (×3)"}, "top": {"eV_against_the_top_on_the_structures_mesh": 0.0, "parting_Mo1–N43_Å": 2.98, "bonded": "Mo to 4 Al; N to 1 Al (×3)"}, "after": {"eV_against_the_top_on_the_structures_mesh": -0.65, "parting_Mo1–N43_Å": 3.85, "bonded": "Mo to 4 Al; N to 1 Al (×2); N to 2 Al"}}, "at_the_top": {"bonds_to_the_slab_Å": {"Mo1–Al(l)": [2.6, 2.89, 2.95, 2.95], "N15–Al(l)": [1.93], "N34–Al(l)": [1.99], "N43–Al(l)": [1.93]}, "own_bonds_Å": {"C2–C6": 1.54, "C6–C7": 1.54, "C6–C11": 1.54, "Mo1–N15": 1.97, "C6–N15": 1.5, "C16–C20": 1.54, "C20–C21": 1.54, "C20–C25": 1.54, "Mo1–N29": 1.77, "C20–N29": 1.46, "Mo1–N34": 2.21, "C30–N34": 1.47, "N34–C35": 1.48, "C39–N43": 1.46, "N43–C44": 1.46}, "bader_charge_e": -2.55, "bader_charges_e": {"Mo1": 0.82, "C2": 0.01, "C6": 0.34, "C7": 0.01, "C11": 0.01, "N15": -1.44, "C16": 0.03, "C20": 0.39, "C21": 0.03, "C25": 0.02, "N29": -1.05, "C30": 0.29, "N34": -1.31, "C35": 0.3, "C39": 0.31, "N43": -1.38, "C44": 0.32}, "work_function_eV": {"the_layer_alone": 4.58, "with_it": 3.64}, "wavenumbers_cm-1": "141i 46 53 62 74 84 92 118 128 132 137 142 158 177 187 195 201 207 215 228 235 243 250 256 262 267 280 285 287 303 311 326 345 357 360 363 373 381 393 405 462 467 477 491 504 504 515 558 595 768 786 887 888 890 893 897 912 921 924 927 996 1004 1006 1006 1007 1025 1063 1069 1099 1103 1104 1114 1122 1138 1174 1177 1179 1185 1189 1191 1201 1329 1335 1337 1339 1363 1368 1373 1375 1389 1393 1400 1401 1409 1414 1417 1419 1421 1424 1425 1429 1432 1432 1438 1441 1445 1449 1452 1455 1463 1470 2835 2851 2852 2866 2897 2925 2928 2932 2936 2942 2942 2944 2947 2949 2969 2980 2984 2991 2999 3003 3008 3013 3015 3017 3027 3031 3033 3046 3053 3077", "structure_Å": "Mo1 0.00 0.00 4.39; C2 -1.57 -3.63 5.69; H3 -2.25 -4.09 6.43; H4 -0.55 -3.76 6.07; H5 -1.67 -4.20 4.76; C6 -1.96 -2.15 5.51; C7 -3.49 -2.14 5.39; H8 -3.88 -1.14 5.17; H9 -3.94 -2.47 6.34; H10 -3.84 -2.83 4.61; C11 -1.58 -1.39 6.79; H12 -0.48 -1.38 6.92; H13 -2.03 -1.87 7.67; H14 -1.92 -0.35 6.75; N15 -1.29 -1.49 4.34; C16 0.03 1.73 7.95; H17 -0.03 0.69 8.29; H18 -0.98 2.06 7.66; H19 0.35 2.35 8.81; C20 1.04 1.87 6.80; C21 2.40 1.37 7.32; H22 3.19 1.47 6.56; H23 2.34 0.32 7.64; H24 2.70 1.97 8.19; C25 1.22 3.35 6.40; H26 1.84 3.43 5.50; H27 0.26 3.84 6.21; H28 1.72 3.89 7.22; N29 0.61 1.10 5.64; C30 1.51 -2.68 4.98; H31 0.68 -3.22 4.52; H32 2.42 -3.31 4.88; H33 1.31 -2.53 6.05; N34 1.72 -1.39 4.30; C35 2.94 -0.83 4.93; H36 3.14 0.19 4.58; H37 3.82 -1.47 4.70; H38 2.81 -0.82 6.02; C39 -1.81 2.93 4.90; H40 -1.65 2.67 5.96; H41 -0.83 3.21 4.48; H42 -2.48 3.81 4.87; N43 -2.38 1.78 4.19; C44 -3.58 1.40 4.92; H45 -4.29 2.24 4.99; H46 -4.10 0.57 4.44; H47 -3.33 1.09 5.96; Al(l) -1.29 -1.79 2.43; Al(l) 1.61 -1.36 2.32; Al(l) -1.83 1.13 2.46; Al(l) 0.88 1.27 2.30"}}, "notes": ["In RPBE the reactant lies above the free molecule at this structure, so barriers and rates from that state mean little there."], "run_times": ["a search for a fragment's layers with the learned potential PET-MAD (129 atoms): 884 s on 16 vCPUs (AMD EPYC).", "anneals by molecular dynamics, and relaxations with a learned potential, and not DFT (125 atoms): 42 s on one shared H100.", "relaxations with a learned potential, and not DFT (125 atoms): 1 s on one shared H100.", "rev-vdW-DF2 relaxation of a slab in our DFT code (125 atoms): 83 s on 16 vCPUs (AMD EPYC).", "rev-vdW-DF2 single point on a slab in our DFT code, with a search for lower electronic states, 2 runs (125 atoms): 73 to 883 s each on 16 vCPUs (AMD EPYC, Intel Xeon).", "a search for a fragment's poses with the learned potential PET-MAD (172 atoms): 3,078 s on 16 vCPUs (AMD EPYC).", "a search for a step's saddles with the learned potential PET-MAD (172 atoms): 2,767 s on 16 vCPUs (Intel Xeon).", "a run of our DFT code that needed more memory, 10 runs (125 to 172 atoms): 285 to 3,848 s each on 16 vCPUs (AMD EPYC, Intel Xeon).", "rev-vdW-DF2 search for a saddle and its ends in our DFT code, with the learned potential PET-MAD choosing the steps (172 atoms): 6,804 s on 32 vCPUs (Intel Xeon).", "rev-vdW-DF2 single point on a slab in our DFT code, with a search for lower electronic states, 2 runs (125 to 172 atoms): 373 to 543 s each on 32 vCPUs (AMD EPYC, Intel Xeon).", "r²SCAN+rVV10 single point on a slab in our DFT code, with a search for lower electronic states, 2 runs (125 to 172 atoms): 410 to 1,217 s each on 16 vCPUs (AMD EPYC, Intel Xeon).", "optB88-vdW single point on a slab in our DFT code, with a search for lower electronic states, 2 runs (125 to 172 atoms): 104 to 411 s each on 16 vCPUs (AMD EPYC, Intel Xeon).", "RPBE single point on a slab in our DFT code, with a search for lower electronic states, 2 runs (125 to 172 atoms): 164 to 172 s each on 16 vCPUs (Intel Xeon).", "rev-vdW-DF2 force constants of an adsorbate by finite differences in our DFT code, 8 runs (172 atoms): 1,660 to 2,984 s each on 32 vCPUs (AMD EPYC, Intel Xeon)."]}